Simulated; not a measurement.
{"formula": "CeCu2NpO2S2", "space_group": "P4mm", "property": "effective masses", "method": {"name": "r²SCAN without spin–orbit coupling or phonons, as the bare bands' conductivity masses, averaged over each edge's carriers at 300 K", "program": "The DFT code and BoltzTraP2 26.3.1"}, "notes": ["A carrier's mass is the harmonic mean over directions.", "The distance to the next band is the least at one k-point, among the states within 0.1 eV of the edge.", "The masses are averaged over magnetic domains.", "A density-of-states mass is that of one band with both spins which would hold as many carriers.", "The moments are held in their order, which a real crystal may have lost at 300 K. Another order, even of nearly the same energy, can halve or double a heavy mass.", "Values are capped at 50 mₑ. A heavier mass is only rough, and the interpolation's noise can make it far too light.", "In reality an actinide's 5f bands are much changed by spin–orbit coupling and by correlation, which are left out, so the figures for any edge that is made of them are only a rough guide.", "Coordinates of k are in the reciprocal axes of the conventional cell.", "The remaining notes are on the crystal's structure and ground state.", "r²SCAN leaves the 4f electron of trivalent Ce at the Fermi level, which can make an insulator a metal. A partly filled 4f shell has several states in r²SCAN, and a calculation can end in one that is up to 0.1 eV per atom above the lowest.", "A partly filled 5f shell has several states in r²SCAN, and a calculation can end in one that is up to 0.1 eV per atom above the lowest, with another gap and another ranking of the magnetic orders.", "The ground state's moments on neptunium are the spins alone, without the orbital moments that spin–orbit coupling brings. The real moments on neptunium, and their order, may be quite different, or they may vanish.", "r²SCAN puts the filled 5f levels of neptunium too high and the empty ones too low, so the real gap may be much wider than r²SCAN's.", "r²SCAN can choose the wrong magnetic order, or give one to a crystal that really has none."], "caution": "Some of these results are doubtful; see the notes after them.", "structure": {"cell": {"a": 3.917, "c": 8.438}, "sites": [["Ce", "1a", 0, 0, 0], ["Cu", "2c", 0.5, 0, 0.3548], ["Np", "1b", 0.5, 0.5, 0.6995], ["O", "2c", 0.5, 0, 0.8502], ["S", "1a", 0, 0, 0.5193], ["S", "1b", 0.5, 0.5, 0.1911]], "relaxed_in": "r²SCAN", "starting_structure": "a calculated one from the Open Quantum Materials Database"}, "values": {"electron_mass_mₑ": 1.2, "electron_masses_by_direction_mₑ": {"in the ab plane": 0.81, "along c": "over 50"}, "electron_density_of_states_mass_mₑ": 1.4, "effective_density_of_conduction_states_at_300_K_per_cm3": 4e+19, "conduction_bottom_at": "Z", "distance_to_the_next_conduction_band_of_its_spin_eV": 0.4, "distance_to_the_conduction_bottom_of_the_other_spin_eV": 0.4, "hole_mass_mₑ": 20, "hole_masses_by_direction_mₑ": {"in the ab plane": 14, "along c": "over 50"}, "hole_density_of_states_mass_mₑ": 12, "effective_density_of_valence_states_at_300_K_per_cm3": 1e+21, "valence_top_at": "near k = (0.14, 0, 0)", "distance_to_the_next_valence_band_of_its_spin_eV": 0.17, "distance_to_the_valence_top_of_the_other_spin_eV": 1.34}, "ground_state": {"method": "r²SCAN", "program": "dft", "energy_above_hull_meV_per_atom": 71, "magnetic_order": "ferromagnetic", "kind_of_order_is_decided_in_this_method": false}, "notes_on_the_results": {"notes": ["Electrons, whose edge lies at Z: 0.81 mₑ in the ab plane and 160 along c, with a harmonic mean of 1.21. Their density-of-states mass, that of one band with both spins which would hold as many carriers as all their valleys do, is 1.37 mₑ. At the edge's own wavevector, the next band of its spin lies 0.65 eV higher. Among the states within 0.1 eV of the edge, that vertical distance falls to about 0.40 eV. The other spin's edge lies about 0.40 eV higher.", "Holes, whose edge lies at a point near k = (0.14, 0, 0): 14.3 mₑ in the ab plane and 81 along c, with a harmonic mean of 19.7. Their density-of-states mass, that of one band with both spins which would hold as many carriers as all their valleys do, is 12.0 mₑ. At the edge's own wavevector, the next band of its spin lies 0.48 eV lower. Among the states within 0.1 eV of the edge, that vertical distance falls to about 0.17 eV. The other spin's edge lies about 1.34 eV lower.", "HSE06 puts the conduction bottom at Γ, so the electrons' masses may differ from these.", "HSE06 puts the valence top at A, so the holes' masses may differ from these.", "The gap of these bands, 0.25 eV, is well under HSE06's, 1.88, so their edges may be other states than the real ones, or have other shapes.", "The conduction band may be cerium's 4f, which r²SCAN misplaces.", "The remaining notes are on the crystal's structure and ground state.", "A distortion to a lower symmetry shifts atoms by up to 0.03 Å, which is averaged out in the structure that is given."], "on_the_method": {"known_error": "We have no test on magnets or on bands as narrow as its holes', whose masses depend strongly on the functional, and whose real carriers often hop as small polarons."}}, "run_times": {"this_property": ["r²SCAN single point with band energies, 5 runs (8 atoms, 294 k-points, spin-polarised): from 2.1 min (bands at 320 k-points) to 3.3 min (bands at 113 k-points) on 16 vCPUs (Intel Xeon), summing to 13 min.", "BoltzTraP2, band interpolation and Boltzmann transport (8 atoms, 6 bands, 555 irreducible k-points): 9 s on 4 vCPUs (Intel Xeon).", "Together these used 3.4 vCPU-hours."]}}